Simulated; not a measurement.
{"formula": "Tl2PaNpSe4", "space_group": "P2/m", "property": "relaxed structure and formation energy", "method": {"name": "r²SCAN+rVV10", "program": "dft", "known_error": "On compounds of Pa to Cm in our tests, with or without rVV10, it missed over 50 measured formation enthalpies by 0.07 to 0.08 eV per atom and 147 volumes by 2.2% on average."}, "notes": ["A learned potential took the relaxation's first steps, and DFT finished it. No distortion of lower symmetry was looked for, except any that an order of spins or orbitals brings, so the crystal may be unstable against one.", "The values with spin–orbit coupling rest on a further run, with no atom moved and the spins started along c. All the others leave it out. With Pa to Cm we haven't tested the coupling's effect on the formation energy against measurement, and it can differ much between functionals and between programs.", "The hull is built from a list of measured and predicted phases of these elements, in the same method. Most of those were relaxed by a learned potential and then loosely by DFT, which in a few left the potential's cell as it was.", "In our tests the cohesive energies of Th to Cm missed by up to 1 eV per atom.", "Without spin–orbit coupling, which lowers free atoms of Tl, Pb, Bi and Po, the cohesive energy is too high.", "The states at the Fermi level are averaged over about 0.1 eV.", "A label such as Tl1 counts that element's sites, in the structure's order.", "Our list of phases has no other structure of this formula, so none was compared.", "Few compounds of Pa have been made, so a missing competing phase is likelier than usual.", "A partly filled 5f shell has several states in r²SCAN, and a calculation can end in one that is up to 0.1 eV per atom above the lowest, with another gap and another ranking of the magnetic orders.", "The moments on protactinium and neptunium are the spins alone, without the orbital moment, which opposes the spin and is usually as large or larger. The real moments on protactinium and neptunium, and their order, may be quite different, or they may vanish.", "Protactinium and neptunium have no stable isotopes, so this crystal is radioactive.", "r²SCAN puts the filled 5f levels of protactinium and neptunium too high and the empty ones too low, which can close a gap.", "r²SCAN+rVV10 can give a metal moments that are too large, or that the real one lacks, and can choose the wrong order."], "caution": "Some of these results are doubtful; see the notes after them.", "structure": {"cell": {"a": 7.277, "b": 4.135, "c": 8.168, "beta": 106.6}, "sites": [["Tl", "1a", 0, 0, 0], ["Tl", "1e", 0.5, 0.5, 0], ["Pa", "1f", 0, 0.5, 0.5], ["Np", "1g", 0.5, 0, 0.5], ["Se", "2m", 0.2347, 0, 0.7128], ["Se", "2n", 0.2567, 0.5, 0.2875]], "relaxed_in": "r²SCAN+rVV10", "before_relaxation": {"source": "a calculated one from the Alexandria database", "space_group": "P2/m", "cell": {"a": 7.223, "b": 4.165, "c": 8.267, "beta": 106.8}, "sites": [["Tl", "1a", 0, 0, 0], ["Tl", "1e", 0.5, 0.5, 0], ["Pa", "1f", 0, 0.5, 0.5], ["Np", "1g", 0.5, 0, 0.5], ["Se", "2m", 0.2312, 0, 0.7068], ["Se", "2n", 0.2599, 0.5, 0.2943]]}}, "values": {"formation_energy_eV_per_atom": -1.239, "energy_above_hull_meV_per_atom": 74, "cohesive_energy_eV_per_atom": 4.65, "band_gap_eV": 0.0, "states_at_fermi_level_per_eV_per_atom": 0.36, "unenhanced_sommerfeld_coefficient_mJ_per_K2_per_mol_of_atoms": 0.84, "density_g_per_cm3": 8.41, "volume_Å3_per_atom": 29.44, "magnetic_order": "antiferromagnetic", "kind_of_order_is_decided_in_this_method": false, "net_moment_μB_per_formula_unit": 0.0, "formation_energy_with_spin_orbit_eV_per_atom": -1.177, "band_gap_with_spin_orbit_eV": 0.0, "states_at_fermi_level_with_spin_orbit_per_eV_per_atom": 0.49, "dimensions_of_bonding": 3, "is_polar": false, "nearest_neighbours_Å": {"Pa–Se": 2.89, "Np–Se": 2.94, "Tl–Se": 3.27}, "neighbours": {"Tl1": "6 Se (2 at 3.27 and 4 at 3.28 Å) [TlSe₆ octahedron, angles 78 to 102°]", "Tl2": "6 Se (4 at 3.30 and 2 at 3.32 Å) [TlSe₆ octahedron, angles 77 to 103°]", "Pa": "6 Se (2 at 2.89 and 4 at 2.92 Å) [PaSe₆ octahedron]", "Np": "6 Se at 2.94 Å [NpSe₆ octahedron]", "Se1": "2 Pa at 2.92 Å, 1 Np at 2.94 Å and 3 Tl (1 at 3.27 and 2 at 3.30 Å)", "Se2": "1 Pa at 2.89 Å, 2 Np at 2.94 Å and 3 Tl (2 at 3.28 and 1 at 3.32 Å)"}, "lowest_mixture_of_other_formulas": [{"formula": "PaNp2Se5", "space_group": "Pnma", "share_of_atoms": 0.5, "formation_energy_eV_per_atom": -1.817, "structure_is_from": "Alexandria"}, {"formula": "Tl2PaSe3", "space_group": "Fddd", "share_of_atoms": 0.375, "formation_energy_eV_per_atom": -1.08, "structure_is_from": "Alexandria"}, {"formula": "Tl", "share_of_atoms": 0.125}], "energy_above_that_mixture_meV_per_atom": 74}, "notes_on_the_results": {"notes": ["Through its 6 Se, Tl1 shares edges with 6 Tl, 4 Pa and 2 Np, and corners with 6 Np. Through its 6 Se, Tl2 shares edges with 6 Tl, 2 Pa and 4 Np, and corners with 6 Pa. Through its 6 Se, Pa shares edges with 6 Tl, 2 Pa and 4 Np, and corners with 6 Tl. Through its 6 Se, Np shares edges with 6 Tl, 4 Pa and 2 Np, and corners with 6 Tl.", "The formation energy is relative to hcp Tl, tetragonal Pa, α-Np and trigonal Se.", "The magnetic order is undecided, since the lowest states are too close to rank with confidence."]}, "run_times": {"relaxation_and_ground_state": ["The learned potential PET-OMat, first guess at the structure, which DFT may not use (8 atoms): 8 s on 4 vCPUs (AMD EPYC).", "r²SCAN+rVV10 single point (8 atoms, 36 k-points, spin-polarised): 82 s on 4 vCPUs (Intel Xeon).", "r²SCAN+rVV10 single point, 18 runs (spin-polarised, light settings): from 42 s (8 atoms, 200 k-points) to 4.8 min (32 atoms, 50 k-points) on 16 vCPUs (Intel Xeon), summing to 34 min.", "r²SCAN+rVV10 relaxation, 5 runs (spin-polarised): from 3.9 min (8 atoms, 384 k-points, 3 steps) to 15 min (32 atoms, 108 k-points, 2 steps) on 16 vCPUs (Intel Xeon), summing to 43 min.", "r²SCAN+rVV10 single point with band energies (16 atoms, 216 k-points, bands at 162 k-points, spin-polarised): 15 min on 16 vCPUs (Intel Xeon).", "r²SCAN+rVV10 single point with density of states (16 atoms, 40 k-points, 320-point k-mesh for the density of states, spin-polarised): 2.5 min on 16 vCPUs (Intel Xeon).", "r²SCAN+rVV10+SOC single point with density of states (16 atoms, 40 k-points, 320-point k-mesh for the density of states): 25 min on 16 vCPUs (Intel Xeon).", "Together these used 32 vCPU-hours."]}}